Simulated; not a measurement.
{"formula": "V6Cr5Co", "space_group": "Immm", "property": "electric field gradients and quadrupole couplings", "method": {"name": "r²SCAN", "program": "dft", "known_error": "In our tests on 74 crystals, none a known magnet or with a U, 83 quadrupole couplings lay typically 10% from the measured ones, but small ones can be far off, and in four salts with nearly degenerate d orbitals Fe's Mössbauer splittings were mostly 1.6 to 3 times too large."}, "notes": ["The gradients are for atoms at rest. Vzz is the tensor's principal value of largest size. A coupling is the size of eQVzz/h, for the isotope's tabulated quadrupole moment Q (Stone, IAEA, INDC(NDS)-0833, 2021). A site's number counts its element's sites in the structure's order.", "The gradients are those of the magnetic state, whose order, uneven filling of the orbitals or slight distortion can give a site a gradient or an asymmetry that the structure's symmetry forbids. Where it makes a site's atoms differ, the largest is given. An NQR line leaves out the hyperfine field of that order, which would split it.", "The remaining notes are on the crystal's structure and ground state.", "r²SCAN puts the magnetic metals Cr, Fe and Co too low in energy beside many of their compounds, so one that has been made can seem unstable, most of all where that element is among its competing phases.", "r²SCAN can give a metal moments that are too large, or that the real one lacks, and can choose the wrong order."], "caution": "Some of these results are doubtful; see the notes after them.", "structure": {"cell": {"a": 4.138, "b": 5.855, "c": 12.357}, "sites": [["V", "4g", 0, 0.2478, 0], ["V", "8l", 0, 0.251, 0.333], ["Cr", "2b", 0, 0.5, 0.5], ["Cr", "4i", 0, 0, 0.1665], ["Cr", "4j", 0.5, 0, 0.3352], ["Co", "2c", 0.5, 0.5, 0]], "relaxed_in": "r²SCAN", "starting_structure": "a calculated one from the Alexandria database"}, "values": {"sites": {"V1": {"Vzz_1e21_V_per_m2": 0.65, "asymmetry": 0.6, "Vzz_axis": "along a", "isotope": "51V", "quadrupole_coupling_size_MHz": 0.822, "highest_NQR_line_MHz": 0.169}, "V2": {"Vzz_1e21_V_per_m2": 0.47, "asymmetry": 0.36, "Vzz_axis": "along its bonds to Co and Cr", "isotope": "51V", "quadrupole_coupling_size_MHz": 0.589, "highest_NQR_line_MHz": 0.125}, "Cr1": {"Vzz_1e21_V_per_m2": 3.94, "asymmetry": 0.16, "isotope": "53Cr", "quadrupole_coupling_size_MHz": 14.3, "highest_NQR_line_MHz": 7.17}, "Cr2": {"Vzz_1e21_V_per_m2": -0.37, "asymmetry": 0.32, "isotope": "53Cr", "quadrupole_coupling_size_MHz": 1.35, "highest_NQR_line_MHz": 0.686}, "Cr3": {"Vzz_1e21_V_per_m2": -2.03, "asymmetry": 0.08, "isotope": "53Cr", "quadrupole_coupling_size_MHz": 7.36, "highest_NQR_line_MHz": 3.68}, "Co": {"Vzz_1e21_V_per_m2": 0.75, "asymmetry": 0.14, "isotope": "59Co", "quadrupole_coupling_size_MHz": 7.58, "highest_NQR_line_MHz": 1.62}}}, "ground_state": {"method": "r²SCAN", "program": "dft", "energy_above_hull_meV_per_atom": 30, "magnetic_order": "ferrimagnetic"}, "notes_on_the_results": {"notes": ["By Löwdin's projections, V1's d orbitals hold 3.93 electrons, and dxy + dx²−y² − (dxz + dyz)/2 − dz² is +0.11, with z along the axis of Vzz; V2's d orbitals hold 3.93 electrons, and dxy + dx²−y² − (dxz + dyz)/2 − dz² is +0.09, with z along the axis of Vzz. These counts move charge from anions to cations, so they compare only between sites with like neighbours, and to about 0.03 electron. A positive imbalance makes Vzz more positive, but uneven p orbitals, which aren't counted, often outweigh it.", "At Cr1, Cr2, Cr3 and Co, a coarser mesh of k-points may change the gradient by up to a quarter, or by 0.04 × 10²¹ V/m² where it is small."]}, "run_times": {"this_property": ["r²SCAN single point with electric field gradients, 2 runs (12 atoms, spin-polarised): 39 s (576 k-points) and 83 s (1,280 k-points) on 16 vCPUs (AMD EPYC).", "r²SCAN single point (12 atoms, 576 k-points, spin-polarised): 63 s on 16 vCPUs (AMD EPYC).", "Together these used 49 vCPU-minutes."]}}